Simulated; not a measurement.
{"formula": "Sc2Pd4Al3", "space_group": "Cmce", "property": "optical response and colour of a metal", "method": {"name": "r²SCAN", "program": "dft", "known_error": "In our tests on 21 metals, its reflectance near 633 nm missed the measured one by 4 percentage points in the median, but by 19 to 28 in copper, TiN and AuAl₂, and in an earlier test by 38 in VN."}, "notes": ["The spectrum is that of independent particles, without local fields or spin–orbit coupling. The free electrons' damping isn't calculated, but taken as 0.1 eV. The transitions between bands are smeared by 0.1 eV, and their lifetimes, which would smooth peaks and dips, are left out.", "A reflectance is a flat surface's at normal incidence, and the colour is that of its mirror reflection in daylight. They and ε are means over polarisations. The film is free-standing and has that mean ε, and the sunlight is AM1.5G. The sphere is far smaller than the wavelength, and a value for a range is a mean over photon energy.", "The lowest plasmon is taken as the first energy at which ε₁ rises through zero with an ε₂ under 2, or under 5 if that zero is sharp. The strongest peak of energy loss can lie far higher. Over 8 eV ε₁ often grazes zero, so the plasmon can be many eV wide, and another zero could have counted. Its energy hasn't been tested against measurement."], "values": {"unscreened_plasma_energy_of_free_electrons_eV": 3.3, "least_unscreened_plasma_energy_over_polarisations_eV": 3.1, "polarisation_of_plasmon_and_onset": "none, as they are those of the mean ε", "lowest_plasmon_eV": 12.49, "interband_onset_eV": null, "reflectance_percent": {"450 nm": 43, "550 nm": 51, "633 nm": 56, "650 nm": 57}, "permittivity_at_633_nm": {"ε1": -4.3, "ε2": 15}, "interband_ε2": {"0.5 eV": 76, "0.75 eV": 51, "1 eV": 38, "1.25 eV": 29, "1.5 eV": 22, "2 eV": 14, "3 eV": 10, "5 eV": 7.7}, "plasmonic_quality_−ε1/ε2_at_633_nm": 0.29, "colour_CIELAB": {"L*": 77, "a*": 1, "b*": 8, "C*": 8}, "sunlight_absorbed_by_an_opaque_piece_percent": 40, "daylight_through_a_10_nm_film_percent": 33, "width_of_hyperbolic_range_eV": 0.0, "absorption_of_a_small_sphere_in_water_um2_per_um3": {"400 to 700 nm": 21, "700 to 1350 nm": 5.4}, "mean_interband_ε2_from_800_to_2500_nm": 40}, "structure": {"cell": {"a": 5.419, "b": 14.694, "c": 7.484}, "sites": [["Sc", "8f", 0, 0.1049, 0.4123], ["Pd", "8e", 0.25, 0.4385, 0.25], ["Pd", "8f", 0, 0.1806, 0.0217], ["Al", "4a", 0, 0, 0], ["Al", "8e", 0.25, 0.2675, 0.25]], "relaxed_in": "r²SCAN", "starting_structure": "a calculated one from the Alexandria database"}, "ground_state": {"method": "r²SCAN", "program": "dft", "energy_above_hull_meV_per_atom": 35, "magnetic_order": "none"}, "notes_on_the_results": {"notes": ["The free electrons' plasma energy is 3.30 eV (3.1 along a, 3.4 along b and 3.3 along c). The mean ε₁ first rises through zero at 2.80 eV, but with an ε₂ of 10 that is too damped to count as a plasmon. The lowest zero that is sharp, or has little loss, is the plasmon at 12.49 eV.", "The mean ε₂ of the transitions between bands is already over 1 at 0.3 eV, the lowest energy that is looked at, so no onset is given. A clear window, in which it stays under 1 just above the plasmon, is looked for only where the plasmon lies under 5 eV.", "At 633 nm, depending on the polarisation, it reflects 55% along a, 59% along b and 56% along c, a contrast of 4 points.", "The absorption of a small sphere of it in water has no strong, clear peak between 0.5 and 5 eV, but rises to 67 μm² per μm³ by 5 eV. The sphere's plasmon needs ε₁ near −3.5 and a small ε₂.", "From 2.36 eV to 4.07 eV, ε₁ is negative for one polarisation and positive for another. But to count as hyperbolic it has to be larger in size than ε₂ in both, and no such range is 0.05 eV wide. Within that stretch it comes nearest at 3.77 eV, where ε is −2.5 + 10i along a, 2.9 + 12i along b and 1.5 + 12i along c."]}, "run_times": {"this_property": ["r²SCAN single point with independent-particle optics (18 atoms, 216 k-points, 108-point k-mesh for the optics, 254 bands, k·p interpolation between the k-points): 72 s on 16 vCPUs (AMD EPYC)."]}}